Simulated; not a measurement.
{"material": "Mo(110) on B-ended Mo₂B(001) (CuAl₂ structure)", "family": "metal films on borides", "design": {"metal": "Mo(110)", "substrate": "Mo2B(001):B"}, "interface": "Mo(110) on B-ended Mo₂B(001) (CuAl₂ structure)", "metal_structure": "bcc", "model": "A clean film on a clean face, at 0 K. It is strained to a common cell with at least six of its atoms to a layer, and never to a smaller one or a multiple of that, even where the two lattices match, so it usually meets the face at many different sites. The work of adhesion is the work to part them, or twice the metal's surface energy if that is less. The contact angle follows from it by the Young–Dupré equation.", "method": "r²SCAN+rVV10 with PAW at 450 eV, in the DFT code. The learned potential PET-MAD searched for the face's reconstruction and the film's placing, and DFT relaxed the lowest that it found, with the ceramic's lower half held and the film's outer layers rigid. There is no dipole correction. Each material's crystal and surface energy, and an insulator's band edges, were calculated once beforehand, and aren't among this design's timed runs.", "check_against_measurements": {"summary": "The work of adhesion was compared with published wetting, mostly read at second hand (Samsonov 1973, Passerone 2006 and 2007, and others). Nearly all is of liquid drops, whose works were divided by 0.78, the median ratio of the liquids' measured tensions to the calculated surface energies. On 18 pairs, changes were 1.21 J/m² off, against 1.36 for predicting none. All 18 were calculated to wet fully, though 13 were measured at over 90°, perhaps on oxidised faces. Each value is then twice the metal's surface energy, whatever the substrate. With one disputed pair, Cu on TiB₂, the method is no better than predicting no change. The height is unchecked. Those pairs are all on TiB₂, ZrB₂ and HfB₂, so the other borides are unchecked, as are films of Sb, Bi and compounds.", "properties": {"work of adhesion": {"bar": "missed, with an error in a change of 1.21 J/m² where at most 0.45 was allowed, and 55% of signs right where 80% were needed", "least_change_taken_as_resolved": "1.3 J/m²"}}}, "warnings": ["This face's ending names its highest atoms, or an ionic crystal's highest cation, which needn't make up its whole outer plane."], "work_of_adhesion_J_per_m2": 5.28, "work_to_part_J_per_m2": 5.28, "work_to_part_before_sides_relax_J_per_m2": 5.7, "work_to_part_by_PET_MAD_J_per_m2": 4.79, "given_back_as_sides_relax_J_per_m2": {"film": 0.16, "ceramic": 0.25}, "contact_angle_degrees": 55, "metal_surface_energy_J_per_m2": 3.37, "ceramic_surface_energy_mean_of_both_faces_J_per_m2": 3.36, "first_layer_above_highest_ceramic_atom_angstrom": 1.51, "first_layer_to_nearest_ceramic_atom": {"Mo–Mo": {"least_angstrom": 2.75, "mean_angstrom": 2.88, "film_atoms": 9, "film_atoms_near_the_least": 8, "near_means_within_angstrom": 0.35}, "Mo–B": {"least_angstrom": 2.06, "mean_angstrom": 2.29, "film_atoms": 9, "film_atoms_near_the_least": 7, "near_means_within_angstrom": 0.35}}, "in_the_top_angstrom_of_a_cell_of_the_bare_face": "2 B and 4 Mo", "area_angstrom2": 61.2, "film_principal_strains": [0.0157, -0.0424], "angle_as_laid_between_film_shortest_in_plane_bond_and_face_shortest_repeat_degrees": 26.6, "k_mesh": [3, 3, 1], "crystals": ["Mo₂B is indexed in I4/mcm, with a = 5.530 Å, c = 4.740 Å, as DFT relaxed it. It started from the Crystallography Open Database's entry 1511240, which PET-MAD relaxed first."], "structure_relaxed_by_PET_MAD": {"cell_angstrom": [[5.53, 5.53, 0.0], [-5.53, 5.53, 0.0], [0.0, 0.0, 27.34]], "elements": ["Mo", "Mo", "Mo", "Mo", "Mo", "Mo", "Mo", "Mo", "B", "B", "B", "B", "Mo", "Mo", "Mo", "Mo", "Mo", "Mo", "Mo", "Mo", "B", "B", "B", "B", "Mo", "Mo", "Mo", "Mo", "Mo", "Mo", "Mo", "Mo", "B", "B", "B", "B", "Mo", "Mo", "Mo", "Mo", "Mo", "Mo", "Mo", "Mo", "B", "B", "B", "B", "Mo", "Mo", "Mo", "Mo", "Mo", "Mo", "Mo", "Mo", "Mo", "Mo", "Mo", "Mo", "Mo", "Mo", "Mo", "Mo", "Mo", "Mo", "Mo", "Mo", "Mo", "Mo", "Mo", "Mo", "Mo", "Mo", "Mo", "Mo", "Mo", "Mo", "Mo", "Mo", "Mo", "Mo", "Mo", "Mo"], "positions_angstrom": [[-1.894, 6.528, 5.507], [3.636, 6.528, 5.507], [0.992, 1.898, 5.504], [0.992, 7.428, 5.504], [1.894, 4.54, 5.502], [-3.636, 4.54, 5.502], [-0.991, 9.163, 5.5], [-0.991, 3.633, 5.5], [2.765, 2.768, 6.698], [-2.765, 2.768, 6.698], [-0.0, 11.059, 6.406], [-0.0, 5.529, 6.406], [0.936, 3.733, 7.783], [0.936, 9.263, 7.783], [3.732, 4.594, 7.783], [-1.798, 4.594, 7.783], [-0.935, 7.329, 7.784], [-0.935, 1.799, 7.784], [-3.731, 6.465, 7.784], [1.799, 6.465, 7.784], [2.765, 2.765, 8.983], [-2.765, 2.765, 8.983], [0.0, 0.0, 8.982], [-0.0, 5.53, 8.982], [-1.844, 6.487, 10.183], [3.694, 6.452, 10.189], [0.932, 1.831, 10.198], [0.947, 7.383, 10.18], [1.842, 4.571, 10.184], [-3.697, 4.606, 10.192], [-0.933, 9.23, 10.197], [-0.947, 3.679, 10.177], [-0.001, -0.003, 11.466], [0.001, 5.529, 11.304], [2.765, 2.764, 11.481], [-2.765, 2.765, 11.39], [0.888, 3.652, 12.605], [0.954, 9.223, 12.563], [3.665, 4.626, 12.544], [-1.832, 4.591, 12.563], [-0.892, 7.41, 12.603], [-0.956, 1.836, 12.56], [-3.666, 6.43, 12.541], [1.835, 6.468, 12.563], [2.76, 2.761, 13.346], [-2.764, 2.764, 13.575], [-0.004, 0.001, 13.358], [-0.001, 5.532, 13.022], [0.621, 12.371, 15.059], [-0.609, 9.75, 15.064], [3.577, 12.781, 15.143], [-1.155, 14.189, 15.129], [-2.356, 11.77, 15.01], [1.963, 14.87, 15.145], [2.367, 10.349, 15.014], [-4.368, 13.46, 15.13], [0.006, 16.589, 15.068], [2.145, 12.585, 17.36], [0.911, 10.139, 17.316], [-0.317, 7.656, 17.38], [0.324, 14.46, 17.38], [-0.903, 11.978, 17.316], [-2.135, 9.53, 17.361], [-1.549, 16.263, 17.37], [-2.761, 13.823, 17.356], [-3.973, 11.384, 17.369], [0.618, 12.288, 19.617], [-0.611, 9.83, 19.617], [3.69, 12.902, 19.617], [-1.225, 14.131, 19.617], [-2.454, 11.673, 19.617], [1.847, 14.745, 19.617], [2.462, 10.444, 19.617], [-4.297, 13.516, 19.617], [0.004, 16.589, 19.617], [2.154, 12.595, 21.84], [0.926, 10.137, 21.84], [-0.303, 7.679, 21.84], [0.311, 14.438, 21.84], [-0.918, 11.98, 21.84], [-2.147, 9.522, 21.84], [-1.532, 16.282, 21.84], [-2.761, 13.824, 21.84], [-3.99, 11.366, 21.84]]}, "structure_relaxed_by_DFT": {"cell_angstrom": [[5.53, 5.53, 0.0], [-5.53, 5.53, 0.0], [0.0, 0.0, 27.34]], "elements": ["Mo", "Mo", "Mo", "Mo", "Mo", "Mo", "Mo", "Mo", "B", "B", "B", "B", "Mo", "Mo", "Mo", "Mo", "Mo", "Mo", "Mo", "Mo", "B", "B", "B", "B", "Mo", "Mo", "Mo", "Mo", "Mo", "Mo", "Mo", "Mo", "B", "B", "B", "B", "Mo", "Mo", "Mo", "Mo", "Mo", "Mo", "Mo", "Mo", "B", "B", "B", "B", "Mo", "Mo", "Mo", "Mo", "Mo", "Mo", "Mo", "Mo", "Mo", "Mo", "Mo", "Mo", "Mo", "Mo", "Mo", "Mo", "Mo", "Mo", "Mo", "Mo", "Mo", "Mo", "Mo", "Mo", "Mo", "Mo", "Mo", "Mo", "Mo", "Mo", "Mo", "Mo", "Mo", "Mo", "Mo", "Mo"], "positions_angstrom": [[-1.894, 6.528, 5.507], [3.636, 6.528, 5.507], [0.992, 1.898, 5.504], [0.992, 7.428, 5.504], [1.894, 4.54, 5.502], [-3.636, 4.54, 5.502], [-0.991, 9.163, 5.5], [-0.991, 3.633, 5.5], [2.765, 2.768, 6.698], [-2.765, 2.768, 6.698], [-0.0, 11.059, 6.406], [-0.0, 5.529, 6.406], [0.936, 3.733, 7.783], [0.936, 9.263, 7.783], [3.732, 4.594, 7.783], [-1.798, 4.594, 7.783], [-0.935, 7.329, 7.784], [-0.935, 1.799, 7.784], [-3.731, 6.465, 7.784], [1.799, 6.465, 7.784], [2.765, 2.765, 8.983], [-2.765, 2.765, 8.983], [0.0, 0.0, 8.982], [0.0, 5.53, 8.982], [-1.831, 6.494, 10.169], [3.705, 6.453, 10.176], [0.939, 1.824, 10.18], [0.952, 7.364, 10.161], [1.831, 4.566, 10.17], [-3.705, 4.607, 10.176], [-0.938, 9.237, 10.18], [-0.951, 3.697, 10.161], [-0.0, -0.0, 11.442], [0.001, 5.53, 11.271], [2.765, 2.765, 11.436], [-2.765, 2.765, 11.339], [0.901, 3.663, 12.574], [0.961, 9.221, 12.543], [3.678, 4.612, 12.528], [-1.834, 4.581, 12.551], [-0.9, 7.397, 12.573], [-0.96, 1.839, 12.542], [-3.677, 6.447, 12.525], [1.835, 6.48, 12.551], [2.764, 2.764, 13.314], [-2.764, 2.766, 13.576], [0.0, 0.001, 13.382], [0.0, 5.531, 12.995], [0.63, 12.375, 15.085], [-0.624, 9.75, 15.088], [3.596, 12.811, 15.122], [-1.176, 14.191, 15.136], [-2.343, 11.764, 14.997], [1.94, 14.845, 15.122], [2.348, 10.36, 14.997], [-4.35, 13.463, 15.136], [0.002, 16.592, 15.052], [2.144, 12.588, 17.346], [0.917, 10.141, 17.318], [-0.313, 7.663, 17.364], [0.319, 14.461, 17.363], [-0.911, 11.984, 17.318], [-2.138, 9.536, 17.346], [-1.552, 16.279, 17.349], [-2.762, 13.827, 17.346], [-3.972, 11.376, 17.349], [0.618, 12.291, 19.598], [-0.611, 9.834, 19.598], [3.69, 12.906, 19.598], [-1.226, 14.135, 19.598], [-2.455, 11.677, 19.598], [1.846, 14.749, 19.598], [2.461, 10.448, 19.598], [-4.298, 13.52, 19.598], [0.003, 16.592, 19.598], [2.154, 12.598, 21.821], [0.925, 10.141, 21.821], [-0.304, 7.683, 21.821], [0.31, 14.442, 21.821], [-0.919, 11.984, 21.821], [-2.148, 9.526, 21.821], [-1.533, 16.285, 21.821], [-2.762, 13.827, 21.821], [-3.991, 11.37, 21.821]]}, "notes_on_the_results": {"warnings": ["The ceramic's top, from which the height is taken, is at its highest B, and 0.35 Å above the bare face's. Of the atoms in its outer 1 Å, 2 of 4 B have risen by 0.17 to 0.35 Å and 1 of 4 B has sunk by 0.22 Å. The rest have kept their heights within 0.1 Å."]}, "run_times": ["search of a film's placings with PET-MAD (84 atoms): 66 s on 16 vCPUs (AMD EPYC).", "r²SCAN+rVV10 relaxation of a slab, 5 runs (36 to 84 atoms): 19 to 181 s each on 16 vCPUs (AMD EPYC, Intel Xeon)."]}